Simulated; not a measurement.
{"formula": "BaTiOF4", "space_group": "Pbcm", "property": "lattice thermal conductivity", "of": {"temperature_K": 600}, "method": {"name": "the phonons' Boltzmann equation with three-phonon, four-phonon and isotope scattering, and wave-like tunnelling between branches, on forces from r²SCAN", "program": "The DFT code, phono3py 4.13 and FourPhonon 1.3, with our own scripts for the force constants", "known_error": "In our tests near 300 K, some in PBEsol, crystals that were too anharmonic for this method or had imaginary modes came out at 0.3 to 4 times the measured value."}, "notes": ["An element's sites are numbered in the order in which the structure lists them.", "Wavevectors q are in the reciprocal axes of the conventional cell.", "The remaining notes are on the crystal's structure and ground state.", "In a wide-gap oxide of Ti, V, Nb, Ta, Mo or W, the gap in r²SCAN is typically 0 to 15% below the measured edge of absorption, by our tests."], "caution": "Some of these results are doubtful; see the notes after them.", "structure": {"cell": {"a": 5.152, "b": 13.741, "c": 5.532}, "sites": [["Ba", "4d", 0.2415, 0.0932, 0.25], ["Ti", "4d", 0.186, 0.8232, 0.25], ["O", "4c", 0.9533, 0.25, 0], ["F", "4d", 0.1023, 0.4134, 0.25], ["F", "4d", 0.4905, 0.2647, 0.25], ["F", "8e", 0.3188, 0.5816, 0.5126]], "relaxed_in": "r²SCAN", "starting_structure": "a measured one from the Crystallography Open Database"}, "values": {"conductivity_W_per_m_K": null}, "ground_state": {"method": "r²SCAN", "program": "dft", "energy_above_hull_meV_per_atom": 0, "magnetic_order": "none"}, "notes_on_the_results": {"notes": ["The conductivity isn't settled, since at 600 K the calculated widths of its phonons are on average 10.5% of their frequencies, and we trust this perturbation theory only up to 8%. The fitted force constants give no imaginary phonon.", "The solution itself came to 1.21 W/(m K), as a mean over directions. That and the figures below may be far off, and count as no values. In our tests, crystals that were too anharmonic mostly came out at 0.4 to 0.9 times their measured conductivities, but CuI at 4 times. The force constants were fitted to the forces in 50 randomly displaced supercells, with Born charges found by perturbation theory with r²SCAN.", "By direction, the solution came to 0.73 W/(m K) along a, 1.10 along b and 1.80 along c.", "The heat capacity is 2.81 MJ/(m³ K). In displacements as large as classical thermal motion's, the cubic forces are 25% of the harmonic ones. The strongest bonds set that figure, which says little of a loosely held atom. Over all the modes, most of which carry little heat, the phonons' widths are on average 10.5% of their frequencies. Four-phonon collisions make 22% of the scattering of those that carry the heat.", "Half of the heat is carried by phonons below 66 cm⁻¹, and nine tenths below 692, in a spectrum that reaches 859. Half is carried by free paths of over 1.4 nm, in modes that hold 2.4% of the heat capacity. Half is carried by phonons that are faster than 2.3 km/s, and half by those that live longer than 0.67 ps. These medians follow whichever modes still carry the heat, so more scattering can raise them. Those figures are of the mean over directions. In the worst one, half of the heat is carried by modes that hold 0.27% of the heat capacity, and the carriers' velocities have a median component that way of 1.6 km/s, and their lifetimes a median of 1.6 ps. In the best, those are 2.4%, 2.1 km/s and 0.30 ps.", "By frequency, in steps of 100 cm⁻¹ from zero, the shares of the heat are 57, 9, 5, 4, 3, 6, 8 and 7%, with 1% above 800. By branch, counted from the lowest at each wavevector, the first 6 carry 14, 15, 9, 3, 10 and 1%, and the other 78 together 49%.", "These are the 8 modes with the largest shares of the heat on this mesh of 189 wavevectors, each with its number of equivalent wavevectors, its frequency, speed and lifetime, and their joint share: branch 3 at q = (1/9, 0, 0), ×2, 26 cm⁻¹, 3.5 km/s, 11 ps, 3.6%; branch 2 at q = (0, 1/3, 0), ×2, 22 cm⁻¹, 2.6 km/s, 13 ps, 3.0%; branch 5 at q = (1/9, 1/3, 0), ×4, 50 cm⁻¹, 4.3 km/s, 2.6 ps, 2.7%; branch 2 at q = (0, 0, 1/7), ×2, 23 cm⁻¹, 2.6 km/s, 11 ps, 2.6%; branch 5 at q = (0, 1/3, 0), ×2, 44 cm⁻¹, 5.0 km/s, 2.9 ps, 2.4%; branch 5 at q = (0, 1/3, 1/7), ×4, 58 cm⁻¹, 4.1 km/s, 2.0 ps, 1.9%; branch 2 at q = (1/9, 0, 1/7), ×4, 27 cm⁻¹, 2.4 km/s, 5.7 ps, 1.8%; branch 1 at q = (1/9, 1/3, 1/7), ×8, 30 cm⁻¹, 2.0 km/s, 4.4 ps, 1.8%. The modes nearest Γ also stand for the longer waves that the mesh misses, so their shares, and those of the lowest frequencies, depend on the mesh. The four-phonon rates are sampled at random, so the lifetime and share of a mode that is scattered mostly that way can be far off.", "It would be 17% higher without four-phonon scattering, 1% higher with one isotope of each element, and the same by relaxation times, which treat every collision as resisting the flow. Tunnelling between modes gives 46% of it, or 0.55 W/(m K), which is left out of the shares of the heat above. Our own correction for the longest sound waves, which phono3py's mesh samples poorly, gives 7% of the conductivity. In grains of 100 nm, whose walls scatter every phonon, it is 1.16 W/(m K), or 96% as much. Of the heat in those grains, tunnelling aside, half is carried below 80 cm⁻¹ and nine tenths below 693, and the lowest three branches carry 35%. With the bulk crystal's tunnelling, the conductivity within such a grain is 0.69 W/(m K) along a, 1.04 along b and 1.76 along c. Tunnelling isn't calculated again for the mean values without four-phonon scattering, with one isotope of each element and in grains, but is held at 0.55 W/(m K).", "By the fitted force constants, the lowest optical mode at Γ is 45 cm⁻¹, moving the atoms mostly along a, with 50% of its kinetic energy on Ba, 25% on F and 19% on Ti; and the lowest mode of the waves that double the cell, at q = (0, 1/2, 0), is 29 cm⁻¹, moving the atoms mostly along a, with 51% of its kinetic energy on Ba, 26% on F (12% on F3) and 17% on Ti. Under 40 cm⁻¹ the fit can be off by tens of cm⁻¹, and can hide a weak instability.", "At 600 K its phonons are strongly damped. Heat then also shifts their frequencies, which is left out, and can change the value by a third or more.", "A separate calculation of its harmonic spectrum, by frozen waves, found no imaginary mode at its own wavevectors."]}, "run_times": {"this_property": ["Drawing of randomly displaced supercells: 2 s on 4 vCPUs (AMD EPYC).", "r²SCAN single point, 48 runs: from 8 s (140 atoms, 1 k-point) to 69 s (140 atoms, 2×2×2 k-mesh) on 16 vCPUs (AMD EPYC), summing to 14 min.", "r²SCAN single point, 6 runs (84 atoms, 2 k-points): 23 to 25 s each on 4 vCPUs (AMD EPYC), summing to 2.4 min.", "r²SCAN DFPT permittivity and Born charges with their ground state (28 atoms, 24 k-points, further k-points of its own for the field's response): 29 s on 16 vCPUs (AMD EPYC).", "phono3py and FourPhonon, phonon Boltzmann transport with three-phonon scattering and randomly sampled four-phonon processes, after a fit of force constants to given forces (28 atoms, 189 three-phonon q-points): 7.1 min on 16 vCPUs (AMD EPYC).", "Together these used 5.9 vCPU-hours."]}}